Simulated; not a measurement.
{"formula": "CaTe", "space_group": "Fm-3m", "property": "the elastic constants, and the bulk, shear and Young's moduli", "method": {"name": "small strains, starting from the crystal as relaxed in optB86b-vdW", "program": "VASP 6.6.1", "run_in": "optB86b-vdW", "as_run": ["VASP strained the relaxed crystal, in optB86b-vdW."], "in_general": "The cell is strained slightly along each independent direction, its atoms are relaxed, and the elastic constants are read from the stresses, in the ground state's own method and magnetic order. The moduli are Hill's means for a dense polycrystal at 0 K. They say how a perfect crystal gives at first, and nothing of when it yields or breaks. Our DFT code, VASP or ABINIT gives the forces and stresses, and our own scripts fit the constants to them. Outside our DFT code they also relax the atoms, and they correct VASP's stress for its cutoff."}, "notes": ["VASP strained the relaxed crystal, in optB86b-vdW."], "structure": {"cell": {"a": 6.334}, "sites": [["Ca", "4a", 0, 0, 0], ["Te", "4b", 0.5, 0.5, 0.5]], "relaxed_in": "optB86b-vdW", "starting_structure": "a measured one from the Crystallography Open Database"}, "values": {"bulk_modulus_in_GPa": 40, "shear_modulus_in_GPa": 26, "Young's_modulus_in_GPa": 64}, "notes_on_the_results": {"notes": ["Elastic constants in GPa (atoms relaxed under strains of about 1%): C₁₁ = 93.7, C₁₂ = 12.9, C₄₄ = 19.1.", "A polycrystal, by Hill's mean: bulk modulus 39.8 GPa, shear modulus 25.9 GPa, Young's modulus 63.9 GPa, Poisson's ratio 0.23."]}, "run_times": {"this_calculation": ["The learned potential PET-OMat, finite-difference Hessian to precondition DFT's relaxation, 2 runs (2 atoms): 1 s each on 4 vCPUs (AMD EPYC).", "VASP, optB86b-vdW relaxation in a fixed cell for the elastic constants, 2 runs (2 atoms, 7×7×7 k-mesh, 1 step): 22 s each on 16 vCPUs (Intel Xeon).", "Together these used 12 vCPU-minutes."]}}